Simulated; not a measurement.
{"formula": "CuTi4S8", "space_group": "F-43m", "property": "Bader charges", "method": {"name": "r²SCAN, with Bader's analysis of the density", "program": "our DFT code", "known_error": "In our tests on over 100 crystals, our DFT code's and VASP's mean charges of an element differed by 0.01 e in the median, and by about 0.3 e at most, in perchlorates, where our DFT code's match a calculation with all the electrons."}, "notes": ["Sites are numbered by element in the order of the structure's list, and are given only where an element's atoms differ by 0.05 e or more.", "A Bader charge is not an oxidation state: in a salt it's usually smaller, and in an alloy it also counts how the atoms share the space.", "Our own script averages the atoms' charges, and gives any maximum of the density on a bond between two like atoms of a non-metal or metalloid to those atoms.", "Electrons between the atoms, as in an electride, count as an atom's unless the density has a maximum there."], "values": {"mean_charges_e": {"Cu": 0.63, "Ti": 1.84, "S": -1.0}, "charges_of_unlike_sites_e": {"S1": -1.03, "S2": -0.97}, "mean_basin_volumes_Å3": {"Cu": 13.2, "Ti": 8.9, "S": 24.4}}, "structure": {"cell": {"a": 9.918}, "sites": [["Cu", "4a", 0, 0, 0], ["Ti", "16e", 0.3785, 0.3785, 0.3785], ["S", "16e", 0.1302, 0.1302, 0.1302], ["S", "16e", 0.6216, 0.6216, 0.6216]], "relaxed_in": "r²SCAN", "starting_structure": "a calculated one from the Alexandria database"}, "ground_state": {"method": "r²SCAN", "program": "our DFT code", "energy_above_hull_meV_per_atom": 0, "magnetic_order": "none"}, "run_times": {"this_property": ["Our DFT code, r²SCAN single point with Bader charges (13 atoms, 7×7×7 k-mesh): 27 s on 4 vCPUs (AMD EPYC)."]}}